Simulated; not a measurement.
{"case": "Ga in place of Ge or Si at the interface of PtSi(110) on Si₀.₅Ge₀.₅(111)", "method": "The results below are calculated by density functional theory, and not measured. Each follows the name of its functional. The learned potential PET-MAD relaxed 367 starting structures. From its lowest and displacements of the best, r²SCAN in our DFT code (PAW, 500 eV, Gaussian smearing of 0.1 eV) relaxed 28 to 0.02 eV/Å on a shifted 3×2 k-mesh, and gave the listed sites' values on 6×4. The slab has a dipole correction. Its two ends are held, at the distance that PET-MAD's relaxation or else the clean cell gave, unless r²SCAN's stress across it was over 0.3 GPa and so reset that. HSE06, also in our DFT code, ran on the whole cell at r²SCAN's structures. Its value is its difference from r²SCAN on 3×2, added to r²SCAN's. Taking that on 2×1 instead moves the energies and shifts that are given by up to 0.07 eV. For 1 of HSE06's sites our DFT code warned that a state with a gap or unpaired electrons might lie lower, which wasn't pursued. Band edges are the bulk crystal's in the same functional, placed in the cell by the potential at its atoms. For the lower density, only each region's lowest site, and any undistorted rival of a distorted one, were relaxed again by r²SCAN in a wider cell, with spin where they had it and values on 3×3. The meshes leave a change of under about 0.03 eV between the densities unresolved. A site has spin only where a moment is given. Nothing has spin–orbit coupling.", "check_against_measurements": "This method failed its check against measurements: r²SCAN missed 14 segregation and partition energies at silicides and germanides by 0.46 eV (root mean square), against 0.28 eV for guessing zero, though nearly all of those rest on one study each and about half weren't at equilibrium. Its shifts at the lowest site missed 22 measured changes in the effective barrier, mostly at unknown densities of dopant, by 0.26 eV, against 0.29 eV for guessing no change, and had the right sign for only 11 of the 15 that were 0.1 eV or more. No measurement tested the segregation energy from the semiconductor's interior, which site is lowest, the barriers themselves, or any value in HSE06 or at the lower density.", "numerical_checks": "In 24 cases at contacts, r²SCAN single points in VASP came within 0.08 eV of our DFT code's for one segregation energy each and any shift, and a finer k-mesh moved those by up to 0.04 eV. A longer search found no lower site for that energy but for a form of Se in Si that only a dense sheet can take. A slab thinner by a fifth moved four dopants' energies at one contact by up to 0.07 eV from the semiconductor's interior and 0.13 eV from the metal's.", "limits": "This is one ordered interface at 0 K, with one dopant atom in each cell. It has no steps, dislocations, vacancies, clusters or second phases, which can dominate a real sample, and nothing tests whether so much of the dopant would dissolve.", "interface": "Calculated figures here are r²SCAN's, unless another method is named. PtSi (MnP type, space group Pnma, with a = 5.61, b = 3.61 and c = 5.95 Å before straining) is laid with its (110) face on Si₀.₅Ge₀.₅(111), and its [0 0 1] direction along the semiconductor's [0 1 −1]. The semiconductor has r²SCAN's own lattice, and the contact is strained to fit it, by −1.0% along that direction and +1.8% across it. This orientation was picked because it fits a small cell, and needn't be the one in which a real film grows. The SiGe is an ordered stand-in for the random alloy, in which every atom has two Si and two Ge neighbours. The Si₀.₅Ge₀.₅ ends in a plane of 3 Ge and 3 Si. The next plane has 3 Si, and the one over it 2 Pt and 1 Si. At the interface, 3 Si lie off the contact's own sites, and are counted with it. The bonds from the semiconductor to the contact, up to 1.2 times the sum of the covalent radii, are 2 Ge–Si of 2.42 to 2.43 Å, 2 Si–Si of 2.32 to 2.33 Å, 1 Si–Pt of 2.40 Å and 1 Ge–Pt of 2.54 Å. The slab has 30 Å of the semiconductor under 16 Å of the contact. The contact's far face is held on the strained crystal's sites, and is bare. Hydrogen closes every bond of the semiconductor's far face. In r²SCAN the Fermi level lies in or close to the valence band, so carriers bend the bands, by 0.10 eV between a depth of 8 Å and where the barrier is read. The learned potential PET-MAD searched over where each crystal ends and how the two lie, with single atoms of Pt and Si added or removed, and r²SCAN relaxed 10 of its lowest structures. The lowest of those was taken. Short anneals with that potential then found no lower arrangement of the same atoms. The search may have missed a lower structure, and kept only abrupt ones, so any mixing or further reaction of the two crystals is left out. The structure wasn't compared with a measured one.", "definitions": "The segregation energy is that of the cell with Ga on the lowest site found at the interface, less that with it on the lowest found in one side's interior, both in place of Ge or Si. It is negative where the dopant prefers the interface, which reaches from about 4.7 Å under the boundary to 3.7 Å over it. The boundary is the height at which Si₀.₅Ge₀.₅, below, meets PtSi. The energies in sites count from that lowest site at the interface. Every cell is neutral and has one dopant, so in an interior too the dopants form a sheet. Its carriers can pass to the other side, 1 to 2 nm away, so that reference isn't a bulk crystal's at a set Fermi level. The shift is the doped cell's barrier for electrons less the clean cell's, from the electrostatic potential at the deep atoms of each side, so that it includes any band bending in the first 1 to 2 nm. The barrier for holes changes by as much the other way. A barrier lies between the Fermi level and a band edge of bulk Si₀.₅Ge₀.₅, and is negative where the Fermi level is in that band. Ga was also tried in place of Pt or as an interstitial, with DFT only where the potential put that near the lowest. Sites that replace different atoms are compared at the chemical potentials that the crystals Si, Ge and PtSi set.", "warnings": ["Some of these results are doubtful; see the notes after them."], "dopant_density_in_1e14_per_cm2": 1.25, "segregation_energy_eV": {"from the interior of Si₀.₅Ge₀.₅": {"r2SCAN": -0.75, "HSE06": -1.04}, "from the interior of PtSi": {"r2SCAN": 0.09, "HSE06": 0.07}}, "electron_barrier_shift_eV": {"r2SCAN": -0.01, "HSE06": -0.02}, "lowest_site_at_the_interface": {"relaxed_in": "r2SCAN", "place": "the fourth atomic layer of PtSi", "sort": "in place of Si", "height_over_the_boundary_A": 3.3, "neighbours": "5 Pt at 2.50 to 2.85 Å and 2 Si at 2.62 to 2.80 Å", "replaces_atom": 150}, "partition_energy_eV": {"inside PtSi less inside Si₀.₅Ge₀.₅": {"r2SCAN": -0.85, "HSE06": -1.11}}, "barriers_eV": {"r2SCAN": {"clean": {"for electrons": 0.67, "for holes": -0.08}, "doped": {"for electrons": 0.66, "for holes": -0.07}}, "HSE06": {"clean": {"for electrons": 0.99, "for holes": -0.07}, "doped": {"for electrons": 0.97, "for holes": -0.05}}}, "at_a_lower_density_in_r2SCAN": {"dopant_density_in_1e14_per_cm2": 0.63, "segregation_energy_eV": {"from the interior of Si₀.₅Ge₀.₅": -0.79, "from the interior of PtSi": 0.07}, "electron_barrier_shift_eV": 0.0, "neighbours_at_the_interface": "5 Pt at 2.52 to 2.84 Å and 2 Si at 2.62 to 2.79 Å"}, "sites": [{"relaxed_in": "r2SCAN", "place": "the interior of Si₀.₅Ge₀.₅", "sort": "in place of Ge", "height_over_the_boundary_A": -14.0, "neighbours": "2 Si at 2.39 Å and 2 Ge at 2.42 Å", "replaces_atom": 52, "counts_as_the_interface": false, "energy_eV": {"r2SCAN": 0.78}}, {"relaxed_in": "r2SCAN", "place": "the interior of Si₀.₅Ge₀.₅", "sort": "in place of Si", "height_over_the_boundary_A": -13.9, "neighbours": "2 Si at 2.39 to 2.40 Å and 2 Ge at 2.43 Å", "replaces_atom": 74, "counts_as_the_interface": false, "energy_eV": {"r2SCAN": 0.75, "HSE06": 1.04}}, {"relaxed_in": "r2SCAN", "place": "the sixth atomic layer of Si₀.₅Ge₀.₅", "sort": "in place of Si", "height_over_the_boundary_A": -8.3, "neighbours": "2 Si at 2.40 to 2.41 Å and 2 Ge at 2.43 Å", "replaces_atom": 59, "counts_as_the_interface": false, "energy_eV": {"r2SCAN": 0.74}}, {"relaxed_in": "r2SCAN", "place": "the third atomic layer of Si₀.₅Ge₀.₅", "sort": "in place of Si", "height_over_the_boundary_A": -4.2, "neighbours": "2 Si at 2.43 to 2.44 Å and 2 Ge at 2.44 to 2.45 Å", "replaces_atom": 106, "counts_as_the_interface": true, "energy_eV": {"r2SCAN": 0.67, "HSE06": 0.91}, "electron_barrier_shift_eV": {"r2SCAN": 0.0, "HSE06": -0.01}}, {"relaxed_in": "r2SCAN", "place": "the first atomic layer of Si₀.₅Ge₀.₅", "sort": "in place of Ge", "height_over_the_boundary_A": -1.0, "neighbours": "3 Si at 2.39 to 2.43 Å and 1 Ge at 2.50 Å", "replaces_atom": 108, "counts_as_the_interface": true, "energy_eV": {"r2SCAN": 0.71}, "electron_barrier_shift_eV": {"r2SCAN": -0.01}}, {"relaxed_in": "r2SCAN", "place": "the third atomic layer of PtSi", "sort": "in place of Si", "height_over_the_boundary_A": 1.8, "neighbours": "5 Pt at 2.47 to 2.74 Å", "replaces_atom": 130, "counts_as_the_interface": true, "energy_eV": {"r2SCAN": 0.07, "HSE06": 0.06}, "electron_barrier_shift_eV": {"r2SCAN": 0.0, "HSE06": 0.0}}, {"relaxed_in": "r2SCAN", "place": "the third atomic layer of PtSi", "sort": "in place of Si", "height_over_the_boundary_A": 2.1, "neighbours": "5 Pt at 2.48 to 2.77 Å", "replaces_atom": 139, "counts_as_the_interface": true, "energy_eV": {"r2SCAN": 0.14}, "electron_barrier_shift_eV": {"r2SCAN": 0.0}}, {"relaxed_in": "r2SCAN", "place": "the third atomic layer of PtSi", "sort": "in place of Si", "height_over_the_boundary_A": 2.3, "neighbours": "2 Si at 2.36 to 2.82 Å and 3 Pt at 2.43 to 2.87 Å", "replaces_atom": 151, "counts_as_the_interface": true, "energy_eV": {"r2SCAN": 0.16}, "electron_barrier_shift_eV": {"r2SCAN": -0.01}}, {"relaxed_in": "r2SCAN", "place": "the fourth atomic layer of PtSi", "sort": "in place of Si", "height_over_the_boundary_A": 3.3, "neighbours": "5 Pt at 2.50 to 2.85 Å and 2 Si at 2.62 to 2.80 Å", "replaces_atom": 150, "counts_as_the_interface": true, "energy_eV": {"r2SCAN": 0.0, "HSE06": 0.0}, "electron_barrier_shift_eV": {"r2SCAN": -0.01, "HSE06": -0.02}}, {"relaxed_in": "r2SCAN", "place": "the interior of PtSi", "sort": "in place of Si", "height_over_the_boundary_A": 8.0, "neighbours": "6 Pt at 2.50 to 2.74 Å", "replaces_atom": 188, "counts_as_the_interface": false, "energy_eV": {"r2SCAN": -0.09, "HSE06": -0.07}}, {"relaxed_in": "r2SCAN", "place": "the interior of PtSi", "sort": "in place of Si", "height_over_the_boundary_A": 9.9, "neighbours": "6 Pt at 2.51 to 2.73 Å", "replaces_atom": 194, "counts_as_the_interface": false, "energy_eV": {"r2SCAN": -0.07}}], "change_in_an_electrons_potential_energy": {"about": "In r²SCAN, with the dopant on that lowest site: the median over the other atoms in slices of 4 Å, against the deep atoms of Si₀.₅Ge₀.₅.", "height_over_the_boundary_A": [-30, -26, -22, -18, -14, -10, -6, -2, 2, 6, 10, 14, 16], "eV": [0.0, 0.0, 0.0, 0.0, 0.0, 0.0, -0.01, -0.01, 0.01, 0.02, 0.01, 0.01, 0.0]}, "structures": {"about": "Cartesian positions in Å, both relaxed in r²SCAN. The doped one has the lowest site at the interface, and began from PET-MAD's relaxed structure. Atoms count from 1.", "cell": [[0.0, 6.7959, 0.0], [-11.7709, 0.0, 0.0], [0.0, 0.0, 61.7475]], "boundary_z": 38.76, "held_atoms": [1, 2, 3, 4, 13, 14, 15, 16, 25, 26, 27, 28, 37, 38, 39, 40, 41, 42, 176, 177, 178, 179, 180, 181, 182, 206, 207, 208, 209, 210, 211, 212], "clean": ["Si -7.854 4.576 8.062", "Ge -5.893 3.409 8.769", "Ge -5.893 1.084 8.037", "Si -7.854 6.786 8.863", "Si -7.854 0.024 11.219", "Ge -5.892 5.671 11.993", "Ge -5.892 3.356 11.210", "Si -7.854 2.242 12.037", "Si -7.854 2.278 14.404", "Ge -5.892 1.140 15.196", "Ge -5.892 5.618 14.432", "Si -7.854 4.494 15.240", "Si -3.931 4.576 8.062", "Ge -1.969 3.409 8.769", "Ge -1.969 1.083 8.037", "Si -3.931 6.786 8.863", "Si -3.931 0.023 11.219", "Ge -1.969 5.671 11.993", "Ge -1.969 3.355 11.210", "Si -3.930 2.242 12.037", "Si -3.930 2.278 14.404", "Ge -1.968 1.140 15.195", "Ge -1.968 5.618 14.432", "Si -3.930 4.493 15.240", "Si -0.007 4.576 8.062", "Ge -9.816 3.409 8.769", "Ge -9.816 1.084 8.037", "Si -0.007 6.786 8.863", "Si -0.007 0.023 11.219", "Ge -9.816 5.671 11.993", "Ge -9.816 3.356 11.210", "Si -0.007 2.242 12.037", "Si -0.007 2.278 14.404", "Ge -9.816 1.140 15.196", "Ge -9.816 5.619 14.432", "Si -0.007 4.494 15.240", "H -7.854 4.641 6.569", "H -5.893 1.019 6.500", "H -3.931 4.641 6.569", "H -1.969 1.018 6.500", "H -0.007 4.641 6.569", "H -9.816 1.019 6.500", "Si -7.854 4.532 17.609", "Ge -5.892 3.398 18.405", "Ge -5.892 1.085 17.635", "Si -7.854 6.752 18.439", "Si -7.854 -0.005 20.809", "Ge -5.891 5.659 21.606", "Ge -5.892 3.343 20.844", "Si -7.854 2.213 21.645", "Si -7.854 2.254 24.016", "Ge -5.893 1.121 24.814", "Ge -5.891 5.604 24.044", "Si -7.854 4.477 24.842", "Si -7.853 4.523 27.211", "Ge -5.899 3.386 28.009", "Ge -5.894 1.068 27.252", "Si -7.849 6.736 28.068", "Si -7.845 -0.014 30.446", "Ge -5.898 5.631 31.263", "Ge -5.906 3.335 30.444", "Si -7.850 2.208 31.285", "Si -3.930 4.532 17.609", "Ge -1.968 3.398 18.405", "Ge -1.968 1.084 17.634", "Si -3.930 6.751 18.438", "Si -3.929 -0.006 20.808", "Ge -1.968 5.657 21.607", "Ge -1.968 3.342 20.843", "Si -3.930 2.211 21.644", "Si -3.929 2.250 24.014", "Ge -1.968 1.116 24.816", "Ge -1.967 5.600 24.045", "Si -3.930 4.470 24.843", "Si -3.931 4.507 27.212", "Ge -1.967 3.374 28.006", "Ge -1.969 1.056 27.255", "Si -3.938 6.723 28.051", "Si -3.944 6.757 30.421", "Ge -1.980 5.621 31.206", "Ge -1.966 3.311 30.440", "Si -3.949 2.193 31.212", "Si -0.006 4.532 17.608", "Ge -9.816 3.399 18.405", "Ge -9.816 1.085 17.635", "Si -0.007 6.751 18.438", "Si -0.007 -0.006 20.808", "Ge -9.816 5.660 21.607", "Ge -9.816 3.343 20.844", "Si -0.006 2.211 21.646", "Si -0.006 2.249 24.017", "Ge -9.814 1.121 24.821", "Ge -9.816 5.605 24.045", "Si -0.004 4.470 24.844", "Si -0.003 4.507 27.214", "Ge -9.806 3.387 28.016", "Ge -9.813 1.067 27.263", "Si -0.004 6.722 28.055", "Si -0.003 6.757 30.427", "Ge -9.801 5.650 31.246", "Ge -9.798 3.339 30.454", "Si -11.755 2.190 31.221", "Si -7.850 2.257 33.671", "Ge -5.890 1.097 34.445", "Ge -5.905 5.563 33.723", "Si -7.873 4.464 34.576", "Si -7.914 4.539 36.992", "Ge -5.956 3.350 37.745", "Ge -5.921 1.030 36.895", "Si -7.843 6.758 37.891", "Si -3.959 2.225 33.565", "Ge -1.970 1.114 34.252", "Ge -1.990 5.553 33.642", "Si -3.939 4.395 34.492", "Si -3.932 4.398 36.889", "Ge -1.902 3.322 37.628", "Ge -1.961 1.072 36.637", "Si -3.877 6.669 37.469", "Si -11.741 2.234 33.576", "Ge -9.799 1.128 34.488", "Ge -9.799 5.607 33.693", "Si -0.001 4.449 34.399", "Si -0.008 4.486 36.742", "Ge -9.905 3.436 37.810", "Ge -9.781 1.110 36.959", "Si -0.038 6.722 37.483", "Pt -7.755 0.448 40.244", "Pt -10.556 3.574 40.267", "Si -6.250 2.445 39.964", "Si -9.883 1.358 40.743", "Si -0.754 0.326 39.660", "Pt -11.280 6.346 41.619", "Pt -8.204 2.859 41.761", "Pt -7.699 5.222 43.199", "Pt -10.613 1.952 43.205", "Si -7.028 1.000 42.718", "Si -9.966 6.095 43.669", "Si -0.170 3.830 42.171", "Si -9.011 5.330 40.990", "Si -8.962 3.426 44.146", "Si -1.027 2.683 39.804", "Si -4.226 1.508 40.842", "Si -3.055 6.623 39.643", "Pt -5.420 6.186 41.921", "Pt -2.454 2.870 41.784", "Pt -1.792 5.309 43.193", "Pt -4.739 1.972 43.246", "Si -1.153 0.999 42.650", "Si -4.054 6.104 43.799", "Si -5.930 3.814 42.037", "Si -3.398 5.009 41.252", "Si -3.075 3.454 44.205", "Pt -11.274 4.296 44.752", "Pt -8.361 0.800 44.724", "Pt -7.684 3.235 46.229", "Pt -10.638 6.717 46.215", "Si -7.031 5.805 45.659", "Si -9.972 4.111 46.779", "Si -0.159 1.723 45.207", "Pt -11.282 2.304 47.784", "Pt -8.352 5.669 47.686", "Pt -7.688 1.251 49.242", "Pt -10.631 4.773 49.236", "Si -7.029 3.868 48.692", "Si -9.972 2.131 49.801", "Si -0.178 6.551 48.251", "Si -9.008 1.433 47.203", "Pt -11.297 0.341 50.817", "Pt -8.349 3.678 50.706", "Pt -7.732 6.082 52.184", "Pt -10.649 2.753 52.195", "Si -7.046 1.884 51.743", "Si -10.035 0.145 52.968", "Si -0.156 4.613 51.324", "Si -9.042 6.282 50.208", "Pt -11.305 5.133 53.736", "Pt -8.362 1.652 53.694", "Pt -7.699 4.046 55.206", "Pt -10.642 0.730 55.248", "Si -7.050 6.643 54.684", "Si -0.183 2.535 54.258", "Si -9.011 4.249 53.172", "Pt -5.366 4.285 44.810", "Pt -2.452 0.822 44.763", "Pt -1.763 3.233 46.230", "Pt -4.768 6.756 46.216", "Si -1.122 5.810 45.688", "Si -4.068 4.094 46.810", "Si -6.085 1.747 45.236", "Pt -5.401 2.305 47.809", "Pt -2.479 5.678 47.696", "Pt -1.798 1.253 49.238", "Pt -4.749 4.767 49.237", "Si -1.133 3.873 48.690", "Si -4.081 2.125 49.811", "Si -6.065 6.549 48.261", "Si -3.110 1.440 47.202", "Pt -5.411 0.345 50.816", "Pt -2.456 3.672 50.703", "Pt -1.849 6.078 52.180", "Pt -4.766 2.759 52.197", "Si -1.157 1.880 51.747", "Si -4.148 0.144 52.966", "Si -6.045 4.616 51.324", "Si -3.156 6.281 50.203", "Pt -5.419 5.133 53.736", "Pt -2.477 1.652 53.694", "Pt -1.814 4.046 55.206", "Pt -4.756 0.730 55.248", "Si -1.165 6.643 54.684", "Si -6.068 2.535 54.258", "Si -3.125 4.249 53.172"], "doped": ["Si -7.854 4.576 8.065", "Ge -5.893 3.409 8.772", "Ge -5.892 1.084 8.040", "Si -7.854 6.786 8.866", "Si -7.856 0.020 11.222", "Ge -5.895 5.667 11.996", "Ge -5.895 3.352 11.213", "Si -7.857 2.238 12.040", "Si -7.858 2.271 14.407", "Ge -5.897 1.133 15.198", "Ge -5.897 5.612 14.435", "Si -7.859 4.487 15.242", "Si -3.931 4.576 8.065", "Ge -1.969 3.409 8.771", "Ge -1.969 1.083 8.040", "Si -3.931 6.786 8.866", "Si -3.933 0.020 11.222", "Ge -1.971 5.667 11.996", "Ge -1.971 3.352 11.212", "Si -3.933 2.238 12.039", "Si -3.935 2.271 14.406", "Ge -1.973 1.133 15.197", "Ge -1.973 5.612 14.434", "Si -3.935 4.486 15.242", "Si -0.007 4.576 8.065", "Ge -9.816 3.409 8.772", "Ge -9.816 1.084 8.040", "Si -0.007 6.786 8.866", "Si -0.009 0.020 11.222", "Ge -9.818 5.667 11.996", "Ge -9.818 3.352 11.213", "Si -0.010 2.238 12.039", "Si -0.011 2.271 14.406", "Ge -9.821 1.133 15.198", "Ge -9.820 5.612 14.435", "Si -0.012 4.486 15.242", "H -7.854 4.641 6.571", "H -5.893 1.019 6.503", "H -3.931 4.641 6.571", "H -1.969 1.018 6.503", "H -0.007 4.641 6.571", "H -9.816 1.019 6.503", "Si -7.861 4.522 17.611", "Ge -5.899 3.388 18.407", "Ge -5.899 1.075 17.637", "Si -7.861 6.742 18.440", "Si -7.862 -0.018 20.810", "Ge -5.900 5.645 21.607", "Ge -5.901 3.329 20.845", "Si -7.863 2.200 21.647", "Si -7.866 2.238 24.017", "Ge -5.904 1.104 24.814", "Ge -5.902 5.588 24.044", "Si -7.865 4.460 24.842", "Si -7.867 4.503 27.211", "Ge -5.913 3.366 28.007", "Ge -5.907 1.048 27.252", "Si -7.863 6.715 28.067", "Si -7.861 -0.039 30.446", "Ge -5.914 5.605 31.260", "Ge -5.921 3.310 30.443", "Si -7.867 2.184 31.282", "Si -3.937 4.522 17.611", "Ge -1.975 3.388 18.406", "Ge -1.975 1.074 17.636", "Si -3.937 6.741 18.439", "Si -3.938 -0.019 20.809", "Ge -1.977 5.643 21.608", "Ge -1.977 3.328 20.845", "Si -3.939 2.198 21.645", "Si -3.940 2.233 24.015", "Ge -1.980 1.099 24.816", "Ge -1.979 5.583 24.045", "Si -3.942 4.453 24.843", "Si -3.944 4.488 27.212", "Ge -1.980 3.354 28.005", "Ge -1.983 1.037 27.256", "Si -3.951 6.703 28.051", "Si -3.959 6.734 30.422", "Ge -1.996 5.598 31.208", "Ge -1.981 3.289 30.439", "Si -3.963 2.171 31.211", "Si -0.013 4.522 17.610", "Ge -9.823 3.388 18.407", "Ge -9.822 1.075 17.637", "Si -0.014 6.741 18.440", "Si -0.016 -0.019 20.809", "Ge -9.825 5.646 21.608", "Ge -9.825 3.330 20.846", "Si -0.015 2.197 21.647", "Si -0.017 2.233 24.018", "Ge -9.825 1.104 24.822", "Ge -9.827 5.589 24.045", "Si -0.016 4.453 24.845", "Si -0.016 4.488 27.213", "Ge -9.820 3.367 28.015", "Ge -9.826 1.047 27.264", "Si -0.018 6.702 28.056", "Si -0.019 6.735 30.427", "Ge -9.818 5.626 31.245", "Ge -9.815 3.316 30.453", "Si -11.771 2.169 31.221", "Si -7.868 2.228 33.667", "Ge -5.905 1.069 34.431", "Ge -5.922 5.534 33.719", "Si -7.893 4.434 34.570", "Si -7.935 4.503 36.986", "Ge -5.979 3.312 37.736", "Ge -5.942 0.996 36.876", "Si -7.861 6.723 37.877", "Si -3.973 2.201 33.564", "Ge -1.986 1.089 34.256", "Ge -2.009 5.529 33.644", "Si -3.957 4.369 34.496", "Si -3.953 4.369 36.895", "Ge -1.924 3.291 37.636", "Ge -1.983 1.043 36.642", "Si -3.902 6.642 37.474", "Si -11.759 2.210 33.577", "Ge -9.819 1.102 34.487", "Ge -9.818 5.581 33.693", "Si -0.020 4.424 34.402", "Si -0.034 4.459 36.748", "Ge -9.929 3.403 37.805", "Ge -9.805 1.074 36.958", "Si -0.064 6.693 37.497", "Pt -7.770 0.398 40.220", "Pt -10.551 3.544 40.267", "Si -6.296 2.349 39.927", "Si -9.877 1.326 40.743", "Si -0.771 0.316 39.678", "Pt -11.303 6.331 41.642", "Pt -8.179 2.842 41.711", "Pt -7.726 5.263 43.168", "Pt -10.587 1.987 43.157", "Si -7.014 1.039 42.730", "Si -9.964 6.109 43.677", "Si -0.175 3.862 42.161", "Si -9.017 5.302 40.993", "Si -8.933 3.449 44.119", "Si -1.034 2.674 39.812", "Si -4.240 1.545 40.855", "Si -3.087 6.641 39.651", "Pt -5.397 6.300 41.890", "Pt -2.452 2.879 41.797", "Pt -1.806 5.305 43.215", "Pt -4.689 1.909 43.328", "Si -1.146 1.010 42.663", "Si -4.067 6.116 43.790", "Ga -5.838 3.840 42.026", "Si -3.411 5.020 41.261", "Si -3.091 3.460 44.221", "Pt -11.265 4.287 44.756", "Pt -8.358 0.832 44.721", "Pt -7.686 3.256 46.232", "Pt -10.625 6.727 46.197", "Si -7.033 5.824 45.641", "Si -9.968 4.113 46.781", "Si -0.133 1.738 45.185", "Pt -11.278 2.303 47.791", "Pt -8.346 5.677 47.683", "Pt -7.681 1.252 49.238", "Pt -10.627 4.777 49.231", "Si -7.026 3.876 48.693", "Si -9.968 2.131 49.802", "Si -0.170 6.559 48.243", "Si -9.005 1.444 47.199", "Pt -11.293 0.340 50.820", "Pt -8.346 3.679 50.704", "Pt -7.731 6.083 52.181", "Pt -10.648 2.756 52.194", "Si -7.044 1.882 51.741", "Si -10.034 0.145 52.970", "Si -0.153 4.616 51.322", "Si -9.038 6.283 50.204", "Pt -11.305 5.133 53.736", "Pt -8.362 1.652 53.694", "Pt -7.699 4.046 55.206", "Pt -10.642 0.730 55.248", "Si -7.050 6.643 54.684", "Si -0.183 2.535 54.258", "Si -9.011 4.249 53.172", "Pt -5.375 4.303 44.804", "Pt -2.414 0.801 44.786", "Pt -1.759 3.225 46.225", "Pt -4.759 6.755 46.228", "Si -1.105 5.796 45.706", "Si -4.062 4.106 46.803", "Si -6.084 1.761 45.258", "Pt -5.400 2.320 47.801", "Pt -2.470 5.669 47.709", "Pt -1.792 1.260 49.237", "Pt -4.745 4.761 49.249", "Si -1.129 3.868 48.696", "Si -4.078 2.126 49.807", "Si -6.058 6.548 48.262", "Si -3.106 1.442 47.206", "Pt -5.410 0.345 50.809", "Pt -2.453 3.668 50.713", "Pt -1.849 6.079 52.180", "Pt -4.766 2.757 52.199", "Si -1.154 1.876 51.751", "Si -4.149 0.146 52.964", "Si -6.045 4.614 51.326", "Si -3.150 6.285 50.199", "Pt -5.419 5.133 53.736", "Pt -2.477 1.652 53.694", "Pt -1.814 4.046 55.206", "Pt -4.756 0.730 55.248", "Si -1.165 6.643 54.684", "Si -6.068 2.535 54.258", "Si -3.125 4.249 53.172"]}, "notes_on_the_results": {"warnings": ["In r²SCAN the Fermi level of the clean and doped cells lies at or past a band edge of Si₀.₅Ge₀.₅. Carriers then limit the shift, which depends on the method's gap and the slab's thickness.", "In HSE06 the Fermi level of the clean and doped cells lies at or past a band edge of Si₀.₅Ge₀.₅. Carriers then limit the shift, which depends on the method's gap and the slab's thickness."]}, "run_times": ["r²SCAN relaxation in our DFT code, 29 runs (212 to 213 atoms): 466 to 905 s each on 16 vCPUs (AMD EPYC).", "search of the dopant's sites with the learned potential PET-MAD (212 atoms): 901 s on 16 vCPUs (Intel Xeon).", "r²SCAN single point in our DFT code, 19 runs (2 to 212 atoms): 5 to 629 s each on 16 vCPUs (AMD EPYC).", "r²SCAN single point in our DFT code, 12 runs (212 atoms): 405 to 769 s each on 32 vCPUs (AMD EPYC).", "HSE06 single point in our DFT code, 6 runs (212 atoms): 346 to 793 s each on 60 vCPUs (AMD EPYC, Intel Xeon).", "HSE06 single point in our DFT code, 6 runs (212 atoms): 141 to 203 s each on 32 vCPUs (AMD EPYC).", "r²SCAN relaxation in our DFT code, 3 runs (424 atoms): 527 to 1,337 s each on 32 vCPUs (AMD EPYC).", "r²SCAN single point in our DFT code, 4 runs (424 atoms): 284 to 1,667 s each on 60 vCPUs (AMD EPYC, Intel Xeon).", "run in our DFT code that needed a larger machine (424 atoms): 854 s on 32 vCPUs (AMD EPYC).", "r²SCAN relaxation in our DFT code (424 atoms): 624 s on 60 vCPUs (AMD EPYC).", "r²SCAN band edges of a bulk crystal in our DFT code, 2 runs (4 atoms): 8 to 9 s each on 16 vCPUs (AMD EPYC).", "HSE06 band edges of a bulk crystal in our DFT code (4 atoms): 20 s on 16 vCPUs (AMD EPYC)."]}